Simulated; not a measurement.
{"formula": "AcBeThN3", "space_group": "P2_1/m", "property": "electric field gradients and quadrupole couplings", "method": {"name": "r²SCAN", "program": "dft", "known_error": "In our tests on 74 crystals, 83 quadrupole couplings of various elements lay typically 10% from the measured ones, and within 25% four times in five, though small ones can be far off."}, "notes": ["The gradients are for atoms at rest. Vzz is the tensor's principal value of largest size. A coupling is the size of eQVzz/h, for the isotope's tabulated quadrupole moment Q (Stone, IAEA, INDC(NDS)-0833, 2021). A site's number counts its element's sites in the structure's order.", "Spin–orbit coupling is left out, which can move the gradients at and beside Th. In our tests it moved some heavy elements' by next to nothing, and Bi's in Bi₂Se₃ by over half.", "We haven't compared a gradient at Ac and Th with measurement, so the known error doesn't cover it.", "The remaining notes are on the crystal's structure and ground state.", "With spin–orbit coupling a gap in r²SCAN is usually too narrow, so it needn't be nearer the real one than the gap without."], "caution": "Some of these results are doubtful; see the notes after them.", "values": {"sites": {"Be": {"Vzz_1e21_V_per_m2": -0.76, "asymmetry": 0.18, "isotope": "9Be", "quadrupole_coupling_size_MHz": 0.975, "highest_NQR_line_MHz": 0.49}, "Ac": {"Vzz_1e21_V_per_m2": -28.4, "asymmetry": 0.18}, "Th": {"Vzz_1e21_V_per_m2": -55.5, "asymmetry": 0.81, "isotope": "229Th", "quadrupole_coupling_size_MHz": 4171, "highest_NQR_line_MHz": 1138}, "N1": {"Vzz_1e21_V_per_m2": 0.95, "asymmetry": 0.15, "Vzz_axis": "at 71° to its shortest bond (to Be)", "isotope": "14N", "quadrupole_coupling_size_MHz": 0.467, "highest_NQR_line_MHz": 0.368}, "N2": {"Vzz_1e21_V_per_m2": 0.81, "asymmetry": 0.86, "Vzz_axis": "at 26° to its shortest bond (to Th)", "isotope": "14N", "quadrupole_coupling_size_MHz": 0.398, "highest_NQR_line_MHz": 0.384}, "N3": {"Vzz_1e21_V_per_m2": -3.1, "asymmetry": 0.97, "Vzz_axis": "at 22° to its shortest bond (to Be)", "isotope": "14N", "quadrupole_coupling_size_MHz": 1.53, "highest_NQR_line_MHz": 1.52}}}, "structure": {"cell": {"a": 7.162, "b": 3.568, "c": 7.674, "beta": 100.86}, "sites": [["Be", "2e", 0.1041, 0.25, 0.0655], ["Ac", "2e", 0.7188, 0.25, 0.1737], ["Th", "2e", 0.6913, 0.25, 0.6549], ["N", "2e", 0.343, 0.25, 0.1273], ["N", "2e", 0.3481, 0.25, 0.5755], ["N", "2e", 0.9923, 0.25, 0.855]], "relaxed_in": "r²SCAN", "starting_structure": "a calculated one from the Alexandria database"}, "ground_state": {"method": "r²SCAN", "program": "dft", "energy_above_hull_meV_per_atom": 17, "magnetic_order": "none"}, "notes_on_the_results": {"notes": ["By Löwdin's projections, N1's p orbital along the axis of Vzz holds 1.36 electrons, and the two across it 1.39 each on average; N2's p orbital along the axis of Vzz holds 1.36 electrons, and the two across it 1.37 each on average; N3's p orbital along the axis of Vzz holds 1.44 electrons, and the two across it 1.36 each on average. These counts move charge from anions to cations, so they compare only between sites with like neighbours, and to about 0.03 electron. In our tests an imbalance of under 0.2 electron followed the gradient poorly.", "Where the asymmetry is near 1, Vzz's sign and axis say little.", "The remaining notes are on the crystal's structure and ground state.", "At its size, the gap in r²SCAN is typically 20 to 40% too narrow, by our tests, and can be under half the real one."]}, "run_times": {"this_property": ["r²SCAN single point with electric field gradients (12 atoms, 210 k-points): 40 s on 4 vCPUs (Intel Xeon).", "r²SCAN single point (12 atoms, 210 k-points): 64 s on 4 vCPUs (Intel Xeon).", "Together these used 6.9 vCPU-minutes."]}}